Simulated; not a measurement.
{"formula": "CaSn2F6", "space_group": "C2/c", "property": "refractive index and optical absorption", "method": {"name": "r²SCAN by independent particles, moved to HSE06's gap, without excitons, local fields, phonons or spin–orbit coupling", "program": "dft", "known_error": "In our tests on 54 crystals with direct gaps over 1.2 eV, it missed the refractive index measured below the gap by 3% on average, while Abbe numbers were about a quarter too high, and absorption near the edge was often only half the measured."}, "notes": ["The onsets rest on HSE06's gap, which is too narrow in such halides, and leave out excitons, which lower a real edge and so take back part of that error. In our tests on five, that gap lay from 1.5 eV under the measured edge of absorption to 0.3 above it.", "Coordinates of k are in the reciprocal axes of the conventional cell.", "The remaining notes are on the crystal's structure and ground state.", "The gap of a halide in r²SCAN is typically 25 to 35% too narrow, by our tests."], "caution": "The crystal's structure or ground state is in some doubt; see the notes after the results.", "values": {"refractive_index_at_long_wavelengths": 1.78, "electronic_permittivity": 3.18, "refractive_index_at_589_nm": 1.84, "refractive_index_at_589_nm_by_polarisation": {"at 24° from a": 1.79, "along b": 1.82, "at 11° from c": 1.89}, "birefringence_at_long_wavelengths": 0.081, "birefringence_at_589_nm": 0.101, "abbe_number": 21, "onset_of_direct_absorption_at_1_per_μm_eV": 4.58, "onset_above_band_gap_eV": 0.09, "onset_of_direct_absorption_at_10_per_μm_eV": 4.7, "direct_absorption_at_589_nm_per_μm": 0, "efficiency_of_an_ideal_solar_cell_0.5_μm_thick_by_direct_absorption_percent": 0.0}, "structure": {"cell": {"a": 9.587, "b": 11.354, "c": 5.371, "beta": 103.36}, "sites": [["Ca", "4e", 0, 0.1214, 0.25], ["Sn", "8f", 0.1748, 0.3874, 0.1033], ["F", "8f", 0.1269, 0.3025, 0.414], ["F", "8f", 0.1357, 0.1971, 0.981], ["F", "8f", 0.1401, 0.0408, 0.6178]], "relaxed_in": "r²SCAN", "starting_structure": "a calculated one from the Alexandria database"}, "ground_state": {"method": "r²SCAN", "program": "dft", "energy_above_hull_meV_per_atom": 47, "magnetic_order": "none"}, "notes_on_the_results": {"notes": ["Every transition is moved up by 0.56 eV, which makes the least direct gap 4.56 eV, as in HSE06. The band gap in HSE06 is 4.49 eV, and without phonons nothing is absorbed between the two.", "The transition across r²SCAN's least direct gap, at a point near k = (0.07, 0, 0.21), is weak: its Kane energy 2|p|²/m is 0.59 eV, as a mean over polarisations. The first transition at that point whose mean Kane energy is 1 eV or more lies 0.31 eV higher.", "The polarisations' onsets lie close together: their spread, from where one reaches 1 per μm to where all do, is 0.07 eV.", "Up to 12 eV, the mean ε₂, smoothed by 0.1 eV, has peaks of 5.1 at 5.2 eV, 3.5 at 6.5 eV, 3.1 at 7.1 eV and 2.1 at 8.6 eV.", "The remaining notes are on the crystal's structure and ground state.", "The crystal lies 47 meV per atom above another structure of this formula, a measured one (COD 1526708) in space group P-1."]}, "run_times": {"this_property": ["HSE06 single point with band energies (18 atoms, 24 k-points, bands at 7 k-points): 21 s on 16 vCPUs (AMD EPYC).", "r²SCAN single point with independent-particle optics (18 atoms, 75 k-points, 149 bands, k·p interpolation between the k-points): 44 s on 4 vCPUs (AMD EPYC).", "r²SCAN single point with independent-particle optics (18 atoms, 75 k-points, 1 k-point for the optics, 43 empty bands): 19 s on 4 vCPUs (AMD EPYC).", "Together these used 9.8 vCPU-minutes."]}}